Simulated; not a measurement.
{"formula": "Sr2MnReO6", "space_group": "P2_1/c", "property": "Bader charges", "method": {"name": "r²SCAN+U (U = 1.7 eV on Mn), with Bader's analysis of the density", "program": "our DFT code", "known_error": "In our tests on over 100 crystals, our DFT code's and VASP's mean charges of an element differed by 0.01 e in the median, and by about 0.3 e at most, in perchlorates, where our DFT code's match a calculation with all the electrons."}, "notes": ["A Bader charge is not an oxidation state: in a salt it's usually smaller, and in an alloy it also counts how the atoms share the space.", "Our own script averages the atoms' charges, and gives any maximum of the density on a bond between two like atoms of a non-metal or metalloid to those atoms.", "Electrons between the atoms, as in an electride, count as an atom's unless the density has a maximum there.", "The values leave out spin–orbit coupling.", "The remaining notes are on the crystal's structure and ground state.", "The magnetic orders were compared without spin–orbit coupling, which is strong on Re, and can change which is lowest.", "r²SCAN+U can choose the wrong magnetic order, or give one to a crystal that really has none."], "caution": "The crystal's structure or ground state is in some doubt; see the notes after the results.", "structure": {"cell": {"a": 5.651, "b": 5.638, "c": 9.839, "beta": 125.31}, "sites": [["Sr", "4e", 0.2513, 0.027, 0.748], ["Mn", "2a", 0, 0, 0], ["Re", "2d", 0.5, 0, 0.5], ["O", "4e", 0.205, 0.0076, 0.2622], ["O", "4e", 0.2589, 0.705, 0.0301], ["O", "4e", 0.332, 0.2334, 0.0292]], "relaxed_in": "r²SCAN+U (U = 1.7 eV on Mn)", "starting_structure": "a calculated one from the Open Quantum Materials Database"}, "values": {"mean_charges_e": {"Sr": 1.64, "Mn": 1.57, "Re": 2.8, "O": -1.27}, "mean_basin_volumes_Å3": {"Sr": 15.9, "Mn": 9.2, "Re": 9.2, "O": 12.9}}, "ground_state": {"method": "r²SCAN+U", "program": "our DFT code", "energy_above_hull_meV_per_atom": 0, "magnetic_order": "ferrimagnetic"}, "notes_on_the_results": {"notes": ["The remaining notes are on the crystal's structure and ground state.", "The crystal comes out as a metal with its U, which suits insulators: a U favours moments, and an order of charges or orbitals that would open a gap can be missed."]}, "run_times": {"this_property": ["Our DFT code, r²SCAN+U single point with Bader charges (20 atoms, 384 k-points, spin-polarised): 1.7 min on 16 vCPUs (AMD EPYC)."]}}